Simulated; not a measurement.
{"formula": "Ni2SnP", "space_group": "Pnma", "property": "Bader charges", "method": {"name": "r²SCAN, with Bader's analysis of the density", "program": "our DFT code", "known_error": "In our tests on over 100 crystals, our DFT code's and VASP's mean charges of an element differed by 0.01 e in the median, and by about 0.3 e at most, in perchlorates, where our DFT code's match a calculation with all the electrons."}, "notes": ["Sites are numbered by element in the order of the structure's list, and are given only where an element's atoms differ by 0.05 e or more.", "A Bader charge is not an oxidation state: in a salt it's usually smaller, and in an alloy it also counts how the atoms share the space.", "Our own script averages the atoms' charges, and gives any maximum of the density on a bond between two like atoms of a non-metal or metalloid to those atoms.", "Electrons between the atoms, as in an electride, count as an atom's unless the density has a maximum there.", "The values leave out spin–orbit coupling."], "structure": {"cell": {"a": 12.931, "b": 3.555, "c": 5.046}, "sites": [["Ni", "4c", 0.0795, 0.25, 0.014], ["Ni", "4c", 0.1133, 0.25, 0.5004], ["Sn", "4c", 0.2941, 0.25, 0.2892], ["P", "4c", 0.4577, 0.25, 0.7862]], "relaxed_in": "r²SCAN", "starting_structure": "a calculated one from the Materials Project"}, "values": {"mean_charges_e": {"Ni": -0.06, "Sn": 0.43, "P": -0.31}, "charges_of_unlike_sites_e": {"Ni1": 0.01, "Ni2": -0.13}, "mean_basin_volumes_Å3": {"Ni": 11.7, "Sn": 19.8, "P": 14.8}}, "ground_state": {"method": "r²SCAN", "program": "our DFT code", "energy_above_hull_meV_per_atom": 0, "magnetic_order": "none"}, "run_times": {"this_property": ["Our DFT code, r²SCAN single point with Bader charges (16 atoms, 384 k-points): 23 s on 16 vCPUs (AMD EPYC)."]}}